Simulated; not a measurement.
{"formula": "Na3RhCl6", "space_group": "P-31c", "property": "Bader charges", "method": {"name": "r²SCAN, with Bader's analysis of the density", "program": "our DFT code", "known_error": "In our tests on over 100 crystals, our DFT code's and VASP's mean charges of an element differed by 0.01 e in the median, and by about 0.3 e at most, in perchlorates, where our DFT code's match a calculation with all the electrons."}, "notes": ["A Bader charge is not an oxidation state: in a salt it's usually smaller, and in an alloy it also counts how the atoms share the space.", "Our own script averages the atoms' charges, and gives any maximum of the density on a bond between two like atoms of a non-metal or metalloid to those atoms.", "The remaining notes are on the crystal's structure and ground state.", "In our tests on compounds of Rh, Ir, Pd, Pt or Au with oxygen or a halogen, the gap in r²SCAN was typically 30 to 50% narrower than HSE06's, which may itself be too wide."], "values": {"mean_charges_e": {"Na": 0.89, "Rh": 1.03, "Cl": -0.62}, "mean_basin_volumes_Å3": {"Na": 9.4, "Rh": 13.3, "Cl": 32.3}}, "structure": {"cell": {"a": 6.807, "c": 11.957}, "sites": [["Na", "2a", 0, 0, 0.25], ["Na", "4f", "1/3", "2/3", 0.5414], ["Rh", "2c", "1/3", "2/3", 0.25], ["Cl", "12i", 0.0573, 0.3801, 0.1343]], "relaxed_in": "r²SCAN", "starting_structure": "a calculated one from the Open Quantum Materials Database"}, "ground_state": {"method": "r²SCAN", "program": "our DFT code", "energy_above_hull_meV_per_atom": 11, "magnetic_order": "none"}, "run_times": {"this_property": ["Our DFT code, r²SCAN single point with Bader charges (20 atoms, 96 k-points): 22 s on 4 vCPUs (AMD EPYC)."]}}